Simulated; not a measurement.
{"series": "On the (10-14) face of a dichloride of the CdCl₂ type, Hacac hands one acac to a metal atom, and leaves with one of the surface's halogen atoms", "what_changes": "the compound", "about": "These values are gathered from the members' own records, and the series may have further members that aren't given here. A pair of members is compared in the methods that have both. The methods disagree on it if two put it in opposite orders, each by more than any stated margin, and it's otherwise too close to tell if one is within that margin. Signs are counted likewise. A percentage is null where the mean size is within the margin. Agreement between methods doesn't show that they're right.", "quantities": [{"quantity": "the adsorption energy, in eV", "methods_and_checks": ["A model of a step in thermal atomic layer etching. Materials and reagents are varied systematically, so this pair needn't be a known or workable etch. A star marks what is bound to the surface. Each gas is the one written molecule, though some would condense or form dimers, as those of Al and Ga do strongly. Plane-wave PAW DFT on slabs in the DFT code, with no zero-point terms. A learned potential proposed the structures, r²SCAN+rVV10 converged them, and any other method is a single point on those. This sort missed our check against the temperatures at which chlorosilanes begin to exchange Cl for F on fluoride powders, which tests only an order. Over 14 cases, the path's highest point over the free reagent in r²SCAN+rVV10 put 16 of 22 like pairs (73%) in the measured order, where the mark was 75% and chance gives 50%. No other reagent or sort of surface was tested. Si(CH₃)₄, which doesn't react, lay above SiCl₄ on 5 of the 5 fluorides that have both values, where the mark was 5 of 6. No single step's measured barrier was found. RPBE has no dispersion term, so can put a state that dispersion binds, as it does a large adsorbed molecule, far too high. The methods' agreement is therefore also counted without it. A search with twice the effort and another seed led DFT to a highest saddle or a product over 0.1 eV lower in 8 of 28 repeated cases (by up to 1.19 eV), and to another sort of outcome in 3. On bare oxides alone, it found a lower one in 4 of 7. "], "members": [{"member": "CoCl₂", "note": "Cl* + Hacac → acac* + HCl. acac is acetylacetonate. HSE06-D3(BJ) is less sure here. Its own record lists a doubt.", "r²SCAN+rVV10": -1.05, "HSE06-D3(BJ)": -0.94, "rev-vdW-DF2": -0.82, "RPBE": 0.12}, {"member": "MgCl₂", "note": "Cl* + Hacac → acac* + HCl. acac is acetylacetonate. Its own record lists a doubt.", "r²SCAN+rVV10": -1.31, "HSE06-D3(BJ)": -1.24, "rev-vdW-DF2": -1.14, "RPBE": -0.29, "ωB97M-V": -1.37}, {"member": "NiCl₂", "note": "Cl* + Hacac → acac* + HCl. acac is acetylacetonate. Its own record lists a doubt.", "r²SCAN+rVV10": -1.14, "HSE06-D3(BJ)": -0.99, "rev-vdW-DF2": -0.88, "RPBE": 0.11, "ωB97M-V": -1.2}], "agreement": {"margin": 0.03, "all methods but RPBE": {"on_each_member's_sign": {"agree": 3, "disagree": 0}, "on_each_pair's_order": {"agree": 3, "disagree": 0}}, "all methods": {"on_each_member's_sign": {"agree": 1, "disagree": 2}, "on_each_pair's_order": {"agree": 2, "disagree": 0, "too_close_to_tell": 1}}, "HSE06-D3(BJ) against r²SCAN+rVV10": {"on_each_member's_sign": {"agree": 3, "disagree": 0}, "on_each_pair's_order": {"agree": 3, "disagree": 0}, "mean_difference": 0.11, "mean_absolute_difference_as_percent_of_the_mean_size": 9.4, "mean_absolute_difference_in_changes_between_members_as_percent_of_their_mean_size": 30.8}, "rev-vdW-DF2 against r²SCAN+rVV10": {"on_each_member's_sign": {"agree": 3, "disagree": 0}, "on_each_pair's_order": {"agree": 3, "disagree": 0}, "mean_difference": 0.22, "mean_absolute_difference_as_percent_of_the_mean_size": 18.9, "mean_absolute_difference_in_changes_between_members_as_percent_of_their_mean_size": 34.6}, "ωB97M-V against r²SCAN+rVV10": {"on_each_member's_sign": {"agree": 2, "disagree": 0}, "on_each_pair's_order": {"agree": 1, "disagree": 0}, "mean_difference": -0.06, "mean_absolute_difference_as_percent_of_the_mean_size": 4.9, "mean_absolute_difference_in_changes_between_members_as_percent_of_their_mean_size": 0.0}, "RPBE against r²SCAN+rVV10": {"on_each_member's_sign": {"agree": 1, "disagree": 2}, "on_each_pair's_order": {"agree": 2, "disagree": 0, "too_close_to_tell": 1}, "mean_difference": 1.15, "mean_absolute_difference_as_percent_of_the_mean_size": 98.3, "mean_absolute_difference_in_changes_between_members_as_percent_of_their_mean_size": 88.5}}}, {"quantity": "the reaction energy, in eV", "methods_and_checks": ["A model of a step in thermal atomic layer etching. Materials and reagents are varied systematically, so this pair needn't be a known or workable etch. A star marks what is bound to the surface. Each gas is the one written molecule, though some would condense or form dimers, as those of Al and Ga do strongly. Plane-wave PAW DFT on slabs in the DFT code, with no zero-point terms. A learned potential proposed the structures, r²SCAN+rVV10 converged them, and any other method is a single point on those. This sort missed our check against the temperatures at which chlorosilanes begin to exchange Cl for F on fluoride powders, which tests only an order. Over 14 cases, the path's highest point over the free reagent in r²SCAN+rVV10 put 16 of 22 like pairs (73%) in the measured order, where the mark was 75% and chance gives 50%. No other reagent or sort of surface was tested. Si(CH₃)₄, which doesn't react, lay above SiCl₄ on 5 of the 5 fluorides that have both values, where the mark was 5 of 6. No single step's measured barrier was found. RPBE has no dispersion term, so can put a state that dispersion binds, as it does a large adsorbed molecule, far too high. The methods' agreement is therefore also counted without it. A search with twice the effort and another seed led DFT to a highest saddle or a product over 0.1 eV lower in 8 of 28 repeated cases (by up to 1.19 eV), and to another sort of outcome in 3. On bare oxides alone, it found a lower one in 4 of 7. "], "members": [{"member": "CoCl₂", "note": "Cl* + Hacac → acac* + HCl. acac is acetylacetonate. The surface after is in the lowest form that was found with the ligand on that atom, and not the path's own. Its own record lists a doubt.", "r²SCAN+rVV10": 0.2, "rev-vdW-DF2": 0.27, "RPBE": 0.84}, {"member": "MgCl₂", "note": "Cl* + Hacac → acac* + HCl. acac is acetylacetonate. Its own record lists a doubt.", "r²SCAN+rVV10": -0.13, "HSE06-D3(BJ)": -0.08, "rev-vdW-DF2": -0.09, "RPBE": 0.37, "ωB97M-V": -0.23}, {"member": "NiCl₂", "note": "Cl* + Hacac → acac* + HCl. acac is acetylacetonate. The surface after is in the lowest form that was found with the ligand on that atom, and not the path's own. Its own record lists a doubt.", "r²SCAN+rVV10": 0.16, "rev-vdW-DF2": 0.31, "RPBE": 0.84, "ωB97M-V": 0.07}], "agreement": {"margin": 0.03, "all methods but RPBE": {"on_each_member's_sign": {"agree": 3, "disagree": 0}, "on_each_pair's_order": {"agree": 2, "disagree": 1}}, "all methods": {"on_each_member's_sign": {"agree": 2, "disagree": 1}, "on_each_pair's_order": {"agree": 2, "disagree": 1}}, "rev-vdW-DF2 against r²SCAN+rVV10": {"on_each_member's_sign": {"agree": 3, "disagree": 0}, "on_each_pair's_order": {"agree": 2, "disagree": 1}, "mean_difference": 0.0867, "mean_absolute_difference_as_percent_of_the_mean_size": 53.1, "mean_absolute_difference_in_changes_between_members_as_percent_of_their_mean_size": 33.3}, "ωB97M-V against r²SCAN+rVV10": {"on_each_member's_sign": {"agree": 2, "disagree": 0}, "on_each_pair's_order": {"agree": 1, "disagree": 0}, "mean_difference": -0.095, "mean_absolute_difference_as_percent_of_the_mean_size": 65.5, "mean_absolute_difference_in_changes_between_members_as_percent_of_their_mean_size": 3.4}, "RPBE against r²SCAN+rVV10": {"on_each_member's_sign": {"agree": 2, "disagree": 1}, "on_each_pair's_order": {"agree": 2, "disagree": 0, "too_close_to_tell": 1}, "mean_difference": 0.607, "mean_absolute_difference_as_percent_of_the_mean_size": 371.4, "mean_absolute_difference_in_changes_between_members_as_percent_of_their_mean_size": 54.5}}}]}